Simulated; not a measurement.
{"formula": "Cu2GeS3", "space_group": "Cc", "property": "second-order optical susceptibility", "method": {"name": "r²SCAN perturbation theory to third order, for the electrons at low frequency with the ions held", "program": "The DFT code, with our own scripts for the figures over directions", "known_error": "The error of these figures isn't known, since our tests against measurement counted no such run."}, "notes": ["The response has local fields but no excitons, and keeps r²SCAN's own gap, which is about 0.4 eV on its k-mesh, though a mesh can miss the band edges.", "The remaining notes are on the crystal's structure and ground state.", "r²SCAN puts Cu's and Ag's filled d levels too high, so such a compound's gap is typically 0.6 to 1.1 eV too narrow, and can close."], "caution": "Some of these results are doubtful; see the notes after them.", "structure": {"cell": {"a": 6.423, "b": 11.212, "c": 6.443, "beta": 109.04}, "sites": [["Cu", "4a", 0, 0.0847, 0], ["Cu", "4a", 0.0039, 0.2523, 0.4994], ["Ge", "4a", 0.0199, 0.4125, 0.0187], ["S", "4a", 0.3793, 0.0823, 0.1329], ["S", "4a", 0.3806, 0.2471, 0.626], ["S", "4a", 0.3839, 0.4155, 0.1242]], "relaxed_in": "r²SCAN", "starting_structure": "a calculated one from the Materials Project"}, "values": {"powder_d_pm_per_V": null, "largest_d_with_pump_and_harmonic_polarised_alike_pm_per_V": null}, "ground_state": {"method": "r²SCAN", "program": "dft", "energy_above_hull_meV_per_atom": 9, "magnetic_order": "none"}, "notes_on_the_results": {"notes": ["This run failed a check, so its figures are only in these notes, as calculated, and aren't given as values. In r²SCAN the least direct gap is only 0.43 eV, which is too small for us to rely on a response of third order. The program's own bound on the numerical error of its third-order response, in r²SCAN, stayed over a quarter of the largest entry on the meshes that were tried.", "d = χ⁽²⁾/2 in pm/V, with x along a, y along b and z normal to both: d₁₂ = −253, d₃₂ = +231, d₃₁ = +143, d₁₁ = +141, d₃₃ = −60.1, d₁₃ = −28.7, and symmetry gives the rest.", "Kurtz and Perry's root mean square over orientations, as for a powder, is 244 pm/V. With the pump and its harmonic polarised alike, d reaches 419 pm/V, at θ = 66° from z and φ = 120° from x.", "The electrons' refractive index at low frequency is 3.276 for light polarised at θ = 76° from z and φ = 0° from x; 3.370 along b; 3.504 at θ = 14° from z and φ = 180° from x (x lies along a, and z is normal to a and b). Miller's ratio, the powder's d over the cube of the mean susceptibility of 10.5, is 0.214 pm/V.", "The k-points, the basis and the real-space grids leave an error of up to about 76% of the largest entry of χ⁽²⁾. That is the program's own bound, whose part from the k-points was 2 to 25 times the true error in our tests. Where copper's 3d shell is filled, it lies too high in r²SCAN, which tends to make the gap far too narrow, so the electrons' response may be several times too large."]}, "run_times": {"this_property": ["r²SCAN DFPT Raman tensors and χ⁽²⁾ with their ground state, 2 runs (12 atoms, 10×10×10 k-mesh for the field's response in a reduced basis): 49 min (5×5×5 k-mesh) and 98 min (4×4×4 k-mesh) on 16 vCPUs (AMD EPYC)."]}}